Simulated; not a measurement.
{"formula": "WSi2", "space_group": "I4/mmm", "property": "relaxed structure and ground state", "method": {"name": "BLYP", "program": "dft", "in_general": "The crystal is relaxed with density functional theory in a plane-wave PAW code, using BLYP, a GGA functional, with spin. DFT starts from a learned potential's guess (PET-MAD or PET-OMat) where that lies near the starting structure, and from the starting structure too where the guess goes far. A few collinear magnetic orders are tried wherever a moment survives, and the relaxation keeps the starting symmetry unless such an order lowers it. All this is at 0 K, for perfectly ordered crystals, without zero-point energy, spin–orbit coupling, a Hubbard U or long-range dispersion forces."}, "structure": {"cell": {"a": 3.285, "c": 7.947}, "sites": [["W", "2a", 0, 0, 0], ["Si", "4e", 0, 0, 0.336]], "relaxed_in": "BLYP", "starting_structure": "a measured one from the Crystallography Open Database", "before_relaxation": {"space_group": "I4/mmm", "cell": {"a": 3.214, "c": 7.83}, "sites": [["W", "2a", 0, 0, 0], ["Si", "4e", 0, 0, 0.3347]]}}, "values": {"volume_Å3_per_atom": 14.3, "density_g_per_cm3": 9.29, "formation_energy_eV_per_atom": 0.019, "band_gap_eV": 0.0, "magnetic_order": "none"}, "measured": ["Measured at an unlisted temperature: a = 3.214 Å and c = 7.830 Å (Materials Research Society Symposia Proceedings 646 N4.3.1, 2001; COD 1532195). The relaxed volume is 6.0% larger. In the measured cell, the relaxed fractional coordinates put every atom within 0.01 Å of its measured place."], "notes_on_the_results": {"notes": ["Relaxed WSi₂: space group I4/mmm, 3 atoms in the primitive cell, 14.30 Å³ per atom, 9.29 g/cm³", "Neighbours: W has 10 Si (8 at 2.66 and 2 at 2.67 Å) and 4 W at 3.29 Å. Si has 5 Si (1 at 2.61 and 4 at 2.70 Å) and 5 W (4 at 2.66 and 1 at 2.67 Å).", "Formation energy: 0.019 eV per atom, from bcc W (space group Im-3m) and Si (space group Fd-3m).", "Magnetism: no moments. No lower state came from starting with parallel spins.", "Band gap (BLYP): none, so it is a metal. Its electrons could fill whole bands, but these overlap the next by at least 1.09 eV. The density of states at the Fermi level, averaged over about 0.1 eV, is 0.08 per eV per atom."]}, "run_times": {"this_calculation": ["BLYP single point, 4 runs (3 atoms): from 1 s (864 k-points, light settings) to 3 s (864 k-points, spin-polarised, light settings) on 4 vCPUs (AMD EPYC), summing to 8 s.", "BLYP relaxation, 2 runs (3 atoms): 9 s (4,800 k-points, 4 steps) and 12 s (972 k-points, 7 steps) on 4 vCPUs (AMD EPYC).", "BLYP single point with band energies (3 atoms, 1,125 k-points, bands at 399 k-points): 3 s on 4 vCPUs (AMD EPYC).", "Together these used 2.1 vCPU-minutes."]}}